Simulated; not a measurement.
{"formula": "Rb2K3NaBr6", "space_group": "C2/m", "property": "relaxed structure and formation energy", "method": {"name": "r²SCAN+rVV10", "program": "dft"}, "notes": ["A learned potential took the relaxation's first steps, and DFT finished it. No distortion of lower symmetry was looked for, except any that an order of spins or orbitals brings, so the crystal may be unstable against one.", "The hull is built from a list of measured and predicted phases of these elements, in the same method. Most of those were relaxed by a learned potential and then loosely by DFT, which in a few left the potential's cell as it was.", "A label such as K1 counts that element's sites, in the structure's order.", "The formation energy is relative to bcc Rb, bcc K, bcc Na and solid Br₂.", "Our list of phases has no other structure of this formula, so none was compared.", "The gap of a halide in r²SCAN+rVV10 is typically 25 to 35% too narrow, by our tests."], "values": {"formation_energy_eV_per_atom": -1.93, "energy_above_hull_meV_per_atom": 21, "cohesive_energy_eV_per_atom": 3.13, "band_gap_eV": 4.85, "gap_is_direct": true, "least_direct_gap_eV": 4.85, "density_g_per_cm3": 3.11, "volume_Å3_per_atom": 35.19, "magnetic_order": "none", "dimensions_of_bonding": 3, "is_polar": false, "nearest_neighbours_Å": {"Na–Br": 3.11, "K–Br": 3.21, "Rb–Br": 3.35}, "neighbours": {"Rb": "6 Br (4 at 3.35 and 2 at 3.36 Å) [RbBr₆ octahedron, angles 84 to 93°]", "K1": "6 Br (4 at 3.21 and 2 at 3.46 Å) [KBr₆ octahedron, angles 85 to 95°]", "K2": "6 Br (2 at 3.22, 2 at 3.25 and 2 at 3.38 Å) [KBr₆ octahedron, angles 84 to 94°]", "Na": "6 Br (2 at 3.11 and 4 at 3.13 Å) [NaBr₆ octahedron]", "Br1": "1 Na at 3.11 Å, 3 K (2 at 3.25 and 1 at 3.46 Å) and 2 Rb at 3.35 Å", "Br2": "1 Na at 3.13 Å, 3 K (1 at 3.21, 1 at 3.22 and 1 at 3.38 Å) and 2 Rb at 3.35 and 3.36 Å"}, "lowest_mixture_of_other_formulas": [{"formula": "KBr", "space_group": "Fm-3m", "share_of_atoms": 0.5, "formation_energy_eV_per_atom": -1.979, "structure_is_from": "the Materials Project"}, {"formula": "RbBr", "space_group": "Pm-3m", "share_of_atoms": 0.333, "formation_energy_eV_per_atom": -1.985, "structure_is_from": "the Materials Project"}, {"formula": "NaBr", "space_group": "Fm-3m", "share_of_atoms": 0.167, "formation_energy_eV_per_atom": -1.8, "structure_is_from": "the Materials Project"}], "energy_above_that_mixture_meV_per_atom": 21}, "structure": {"cell": {"a": 8.054, "b": 13.931, "c": 7.993, "beta": 109.68}, "sites": [["Rb", "4g", 0, 0.1657, 0], ["K", "2c", 0, 0, 0.5], ["K", "4h", 0, 0.3291, 0.5], ["Na", "2b", 0, 0.5, 0], ["Br", "4i", 0.2748, 0, 0.248], ["Br", "8j", 0.2388, 0.3441, 0.2495]], "relaxed_in": "r²SCAN+rVV10", "before_relaxation": {"source": "a calculated one from the Alexandria database", "space_group": "C2/m", "cell": {"a": 8.219, "b": 14.261, "c": 8.189, "beta": 109.68}, "sites": [["Rb", "4g", 0, 0.1668, 0], ["K", "2c", 0, 0, 0.5], ["K", "4h", 0, 0.3306, 0.5], ["Na", "2b", 0, 0.5, 0], ["Br", "4i", 0.2741, 0, 0.2452], ["Br", "8j", 0.2397, 0.3439, 0.2504]]}}, "notes_on_the_results": {"notes": ["The RbBr in the mixture lies 3 meV per atom below its usual form, which is in space group Fm-3m (COD 9009737).", "No moments survive from a start with parallel spins.", "The band gap is direct, at Γ."], "on_the_method": {"known_error": "On compounds with a large volume per atom in our tests, it missed measured formation enthalpies by 0.06 eV per atom and volumes by 1.7% on average. Its competing phases and elements may have used any of our builds. Put on one zero, their energies agreed within 0.13 meV per atom in nine of ten, but about one magnetic run in fifty ended in another state."}}, "run_times": {"relaxation_and_ground_state": ["The learned potential PET-MAD, first guess at the structure, which DFT may not use (12 atoms): 10 s on 4 vCPUs (AMD EPYC).", "r²SCAN+rVV10 single point (12 atoms, 3×3×3 k-mesh, spin-polarised): 12 s on 4 vCPUs (Intel Xeon).", "r²SCAN+rVV10 relaxation, 2 runs (12 atoms): 11 s (96 k-points, 2 steps) and 14 s (3×3×3 k-mesh, 5 steps) on 16 vCPUs (Intel Xeon).", "r²SCAN+rVV10 single point with band energies (12 atoms, 3×3×3 k-mesh, bands at 80 k-points): 13 s on 16 vCPUs (Intel Xeon).", "r²SCAN+rVV10 single point with band energies (12 atoms, 3×3×3 k-mesh, bands at 5 k-points): 10 s on 4 vCPUs (Intel Xeon).", "Together these used 12 vCPU-minutes."]}}